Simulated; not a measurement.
{"formula": "La3Ni2O7", "space_group": "Cmcm", "property": "lattice thermal conductivity", "of": {"temperature_K": 300}, "method": {"name": "the phonons' Boltzmann equation with three-phonon, four-phonon and isotope scattering but none by electrons or spins, and wave-like tunnelling between branches, on forces from r²SCAN+U", "program": "The DFT code, phono3py 4.13 and FourPhonon 1.3, with our own scripts for the force constants", "known_error": "In our test on six metals, against the lattice's part in published calculations that have the electrons' scattering, three came within 15% and three were about 2 to 4 times too high, and four carbides and nitrides that we checked for their high values were 4 to 9 times too high."}, "notes": ["The conductivity is a mean over directions, for the perfect lattice as it is at 0 K, whether or not that survives to this temperature.", "The force constants were fitted to the forces in 58 randomly displaced supercells, without the long-range forces of Born charges, which need a gap.", "The forces are those of the ferromagnetic state that was calculated, at 0 K. Heat that the spins carry is left out, and so is their scattering of phonons. That scattering would lower the lattice's part, above all where the spins are disordered.", "The strongest bonds set the cubic forces' share, which says little of a loosely held atom.", "The carriers' medians are weighted by the heat that each mode carries, and that of the free path needn't be the product of the other two. These medians follow whichever modes still carry the heat, so more scattering can raise them.", "Branches are counted from the lowest at each wavevector.", "The phonons' mesh has 294 wavevectors, and a listed mode's share of the heat is that of all its equivalent wavevectors together. The modes nearest Γ also stand for the longer waves that the mesh misses, so their shares, and those of the lowest frequencies, depend on the mesh. The four-phonon rates are sampled at random, so the lifetime and share of a mode that is scattered mostly that way can be far off.", "Tunnelling between branches is in the conductivity, and is left out of the shares of the heat and of the medians.", "The grains' walls are taken to scatter every phonon. The values by axis within one grain have the bulk crystal's tunnelling.", "An element's sites are numbered in the order in which the structure lists them.", "The heat capacity and the diffusivity too are the vibrations' alone.", "The supercells' electrons are smeared by 0.2 eV, which weakens any anomaly that comes from the Fermi surface.", "Wavevectors q are in the reciprocal axes of the conventional cell.", "The remaining notes are on the crystal's structure and ground state.", "r²SCAN+U can choose the wrong magnetic order, or give one to a crystal that really has none."], "caution": "Some of these results are doubtful; see the notes after them.", "structure": {"cell": {"a": 20.244, "b": 5.532, "c": 5.431}, "sites": [["La", "4c", 0, 0.2513, 0.25], ["La", "8g", 0.1796, 0.239, 0.25], ["Ni", "8g", 0.0973, 0.748, 0.25], ["O", "4c", 0, 0.6855, 0.25], ["O", "8e", 0.0871, 0, 0], ["O", "8e", 0.3915, 0, 0], ["O", "8g", 0.2038, 0.7969, 0.25]], "relaxed_in": "r²SCAN+U (U = 2.4 eV on Ni)", "starting_structure": "a measured one from the Crystallography Open Database"}, "values": {"conductivity_W_per_m_K": 2.0, "conductivity_by_axis_W_per_m_K": {"a": 1.6, "b": 2.1, "c": 2.5}, "isotopically_pure_conductivity_W_per_m_K": 2.0, "conductivity_in_100_nm_grains_W_per_m_K": 1.9, "conductivity_by_axis_within_one_100_nm_grain_W_per_m_K": {"a": 1.4, "b": 1.9, "c": 2.3}, "frequency_below_which_heat_is_carried_in_100_nm_grains_cm-1": {"50%": 108, "90%": 530}, "percent_of_heat_by_the_lowest_three_branches_in_100_nm_grains": 34, "lattice_thermal_diffusivity_mm2_per_s": 0.74, "isochoric_heat_capacity_MJ_per_m3_K": 2.76, "heat_carriers": {"median_free_path_nm": 2.0, "median_speed_km_per_s": 2.7, "median_lifetime_ps": 1.0, "percent_of_heat_capacity_that_carries_half_the_heat": 3.1}, "frequency_below_which_heat_is_carried_cm-1": {"50%": 80, "90%": 515}, "percent_of_heat_by_frequency_cm-1": {"0 to 100": 54, "100 to 200": 11, "200 to 300": 10, "300 to 400": 5, "400 to 500": 6, "500 to 600": 13}, "percent_of_heat_by_branch": {"1": 15, "2": 17, "3": 10, "4": 3, "5": 4, "6": 3, "7 to 72": 50}, "modes_that_carry_the_most_heat": [{"branch": 3, "at": "q = (1/3, 0, 0)", "equivalent_wavevectors": 2, "frequency_cm-1": 31, "speed_km_per_s": 5.7, "lifetime_ps": 16, "percent_of_heat": 4.2}, {"branch": 1, "at": "q = (0, 1/7, 0)", "equivalent_wavevectors": 2, "frequency_cm-1": 28, "speed_km_per_s": 3.1, "lifetime_ps": 25, "percent_of_heat": 3.8}, {"branch": 2, "at": "q = (0, 0, 1/7)", "equivalent_wavevectors": 2, "frequency_cm-1": 31, "speed_km_per_s": 3.4, "lifetime_ps": 14, "percent_of_heat": 2.6}, {"branch": 3, "at": "q = (0, 0, 1/7)", "equivalent_wavevectors": 2, "frequency_cm-1": 51, "speed_km_per_s": 5.4, "lifetime_ps": 5.6, "percent_of_heat": 2.5}, {"branch": 2, "at": "q = (0, 1/7, 1/7)", "equivalent_wavevectors": 4, "frequency_cm-1": 38, "speed_km_per_s": 3.1, "lifetime_ps": 11, "percent_of_heat": 2.5}, {"branch": 1, "at": "q = (0, 0, 1/7)", "equivalent_wavevectors": 2, "frequency_cm-1": 25, "speed_km_per_s": 3.0, "lifetime_ps": 13, "percent_of_heat": 1.8}, {"branch": 1, "at": "q = (1/3, 1/7, 1/7)", "equivalent_wavevectors": 8, "frequency_cm-1": 38, "speed_km_per_s": 2.5, "lifetime_ps": 5.9, "percent_of_heat": 1.6}, {"branch": 2, "at": "q = (1/3, 0, 0)", "equivalent_wavevectors": 2, "frequency_cm-1": 18, "speed_km_per_s": 3.2, "lifetime_ps": 20, "percent_of_heat": 1.6}], "heat_capacity_weighted_anharmonic_linewidth_percent_of_frequency": 5.8, "cubic_forces_at_classical_thermal_displacements_percent_of_harmonic": 18, "four_phonon_percent_of_heat_carrying_phonons_scattering": 18, "tunnelling_percent_of_conductivity": 35}, "ground_state": {"method": "r²SCAN+U", "program": "dft", "energy_above_hull_meV_per_atom": 5, "magnetic_order": "ferromagnetic", "kind_of_order_is_decided_in_this_method": false}, "notes_on_the_results": {"notes": ["In r²SCAN+U the crystal has no gap, or one of under 0.1 eV. Heat that electrons carry, which is most of a good metal's, is left out, and so is their scattering of phonons. In our test, InAs, InSb and black phosphorus, whose calculated gaps are under 0.1 eV, came within 13% of their measured conductivities. Cu, TiC and θ-TaN came within 15% of the lattice's part in published calculations that have that scattering, but W was 4 times as high. Al was about 2 to 3.5 times as high as published even without it. TiN, HfN, TaC and NbC, which were checked for their high values, were 4 to 9 times as high as published lattice parts.", "The conductivity would be 27% higher without four-phonon scattering, and 2% lower in the relaxation-time approximation.", "Our own correction for the longest sound waves, which phono3py's mesh samples poorly, gives 7% of the conductivity.", "Tunnelling isn't calculated again for the mean values without four-phonon scattering, with one isotope of each element and in grains, but is held at 0.71 W/(m K).", "By the fitted force constants, the lowest optical mode at Γ is 41 cm⁻¹, moving the atoms mostly along c, with 80% of its kinetic energy on La (55% on La1 and 24% on La2) and 20% on O; and the lowest mode of the waves that double the cell, at the zone-boundary point q = (1, 0, 0), is 32 cm⁻¹, with 74% of its kinetic energy on O (26% on O1 and 22% on O4) and 26% on La (20% on La2). Under 40 cm⁻¹ the fit can be off by tens of cm⁻¹, and can hide a weak instability. But a separate calculation by frozen waves gave 4i cm⁻¹ for the lowest mode of the waves that double the cell. So at least one of the two calculations is off there, and the conductivity may be too.", "At 300 K its phonons are strongly damped. Heat then also shifts their frequencies, which is left out, and can change the value by a third or more.", "The fitted force constants give no imaginary phonon.", "Its harmonic spectrum, by frozen waves, leaves it unsettled whether any mode is imaginary. The lowest came out at 4i cm⁻¹ at the zone-boundary point q = (1, 0, 0).", "The remaining notes are on the crystal's structure and ground state.", "The magnetic order is undecided, since the lowest states are too close to rank with confidence.", "The ground state's Fermi level lies about 1.4 eV below a gap of about 0.6 eV, with 2 holes between them for every 24 atoms.", "The crystal comes out as a metal with its U, which suits insulators: a U favours moments, and an order of charges or orbitals that would open a gap can be missed."]}, "run_times": {"this_property": ["Drawing of randomly displaced supercells: 2 s on 4 vCPUs (AMD EPYC).", "r²SCAN+U single point, 61 runs (spin-polarised): from 2.2 min (72 atoms, 24 k-points) to 11 min (96 atoms, 30 k-points) on 16 vCPUs, summing to 5.6 h.", "r²SCAN+U single point (120 atoms, 3×3×3 k-mesh, spin-polarised): 5.0 min on 32 vCPUs (AMD EPYC).", "phono3py and FourPhonon, phonon Boltzmann transport with three-phonon scattering and randomly sampled four-phonon processes, after a fit of force constants to given forces (24 atoms, 294 three-phonon q-points): 5.1 min on 16 vCPUs (AMD EPYC).", "Together these used 93 vCPU-hours."]}}